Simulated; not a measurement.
{"formula": "C5H8NO8PSr2", "space_group": "P-1", "property": "effective masses", "method": {"name": "r²SCAN+rVV10 without spin–orbit coupling or phonons, as the bare bands' conductivity masses, averaged over each edge's carriers at 300 K", "program": "The DFT code and BoltzTraP2 26.3.1"}, "notes": ["A carrier's mass is the harmonic mean over directions.", "The distance to the next band is the least at one k-point, among the states within 0.1 eV of the edge.", "A density-of-states mass gives the effective density of states at 300 K, and can lie under the conductivity mass where a band isn't parabolic.", "Values are capped at 50 mₑ. A heavier mass is only rough, and the interpolation's noise can make it far too light.", "Coordinates of k are in the reciprocal axes of the conventional cell.", "The remaining notes are on the crystal's structure and ground state.", "The gap in r²SCAN+rVV10 is typically 20 to 30% too narrow, by our tests."], "caution": "Some of these results are doubtful; see the notes after them.", "structure": {"cell": {"a": 6.816, "b": 7.151, "c": 11.318, "alpha": 95.36, "beta": 103.65, "gamma": 95.05}, "sites": [["Sr", "2i", 0.0421, 0.1518, 0.3569], ["Sr", "2i", 0.3037, 0.6655, 0.4197], ["C", "2i", 0.2289, 0.4062, 0.1359], ["C", "2i", 0.293, 0.6045, 0.1083], ["C", "2i", 0.3611, 0.3835, 0.7813], ["C", "2i", 0.4853, 0.9109, 0.1976], ["C", "2i", 0.49, 0.9698, 0.6794], ["P", "2i", 0.1879, 0.3648, 0.6308], ["O", "2i", 0.048, 0.1769, 0.596], ["O", "2i", 0.0508, 0.9817, 0.8645], ["O", "2i", 0.0564, 0.5237, 0.6389], ["O", "2i", 0.1507, 0.2849, 0.0449], ["O", "2i", 0.2511, 0.3771, 0.246], ["O", "2i", 0.3209, 0.3822, 0.539], ["O", "2i", 0.3368, 0.851, 0.6377], ["O", "2i", 0.3677, 1.0015, 0.3734], ["N", "2i", 0.4515, 0.7078, 0.2091], ["H", "2i", 0.0221, 0.1106, 0.096], ["H", "2i", 0.1002, 0.0929, 0.9238], ["H", "2i", 0.1567, 0.6782, 0.0943], ["H", "2i", 0.2786, 0.342, 0.8492], ["H", "2i", 0.3379, 0.5934, 0.021], ["H", "2i", 0.3501, 0.9526, 0.1369], ["H", "2i", 0.3849, 0.0556, 0.8409], ["H", "2i", 0.4034, 0.5363, 0.8008]], "relaxed_in": "r²SCAN+rVV10", "starting_structure": "a measured one from the Crystallography Open Database"}, "values": {"electron_mass_mₑ": 4.1, "electron_masses_by_direction_mₑ": {"at 23° from [111]": 2.1, "at 18° from [1−10]": 6.4, "at 3° from [01−1]": 9.8}, "electron_mass_within_layers_mₑ": 4.1, "electron_density_of_states_mass_mₑ": 4.5, "effective_density_of_conduction_states_at_300_K_per_cm3": 2.4e+20, "conduction_bottom_at": "zone-boundary point k = (0.5, −0.5, 0)", "distance_to_the_next_conduction_band_eV": 0.03, "hole_mass_mₑ": 19, "hole_masses_by_direction_mₑ": {"at 5° from the normal to the ab plane": 12, "at 15° from [110]": 19, "at 19° from [1−10]": "over 50"}, "hole_mass_within_layers_mₑ": 28, "hole_density_of_states_mass_mₑ": 11, "effective_density_of_valence_states_at_300_K_per_cm3": 9.4e+20, "valence_top_at": "Γ", "distance_to_the_next_valence_band_eV": 0.15}, "ground_state": {"method": "r²SCAN+rVV10", "program": "dft", "energy_above_hull_meV_per_atom": 146, "magnetic_order": "none"}, "notes_on_the_results": {"notes": ["Holes, whose edge lies at Γ: 11.5 mₑ at 5° from the normal to the ab plane, 19.0 at 15° from [110] and 58 at 19° from [1−10], with a harmonic mean of 19.1. Within the layers the mass runs from 19.0 mₑ at 15° from [110] to 56 at 18° from [1−10], with a harmonic mean of 28.4, or 27.5 with the heavier counted as 50. Their density-of-states mass, with all bands and valleys, is 11.2 mₑ. At the edge's own wavevector, the next band lies 0.33 eV lower. Among the states within 0.1 eV of the edge, that vertical distance falls to about 0.15 eV."], "on_the_method": {"known_error": "We have no test on bands as narrow as its electrons' and holes', whose masses depend strongly on the functional, and whose real carriers often hop as small polarons."}}, "run_times": {"this_property": ["r²SCAN+rVV10 single point with band energies, 5 runs (50 atoms, 24 k-points): from 15 s (bands at 58 k-points) to 72 s (bands at 320 k-points) on 16 vCPUs (AMD EPYC), summing to 3.9 min.", "BoltzTraP2, band interpolation and Boltzmann transport (50 atoms, 4 bands, 585 irreducible k-points): 5 s on 4 vCPUs (AMD EPYC).", "Together these used 62 vCPU-minutes."]}}